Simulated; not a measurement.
{"material": "amorphous SiO₂/largely crystalline HfO₂ with an oxide layer of 75% Y and 25% B", "family": "dipole layers between amorphous silica and largely crystalline hafnia", "design": {"dopant": "Y", "codopant": "B", "share": 25}, "added_cations_1e14_per_cm2": {"B": 1.81, "Y": 5.44}, "method": "Learned potentials made this structure. NEP89 quenched the two films, and PET-MAD relaxed them, and then, with every mass set to 25 u, melted the middle of the stack at 5000 K, held it at 3200 K for 4.5 ps, cooled it to 1400 K in 9 ps and then to 100 K, and relaxed it. r²SCAN at 500 eV (PAW, Γ point, dipole correction) then relaxed it for up to 12 steps, towards 0.12 eV/Å. Atoms tagged 0 stayed where the potentials put them, and those tagged 2 moved as one body. The undoped stacks' and crystalline oxides' values were calculated beforehand in the DFT code, with the same PAW files. A threshold shift is the vacuum step of a blank, which is the same stack with a layer of HfO₂, less this stack's.", "check_against_measurements": "This method missed its check: for six elements, differences between mean shifts were 0.32 V off, where 0.25 was allowed and predicting no change gives 0.44. That supports a large change's direction, and not its size. The other quantities are unchecked. No measured shift was compared for B. Measured with Y alone, in other stacks: −0.14 V for 0.1 nm of its oxide, and −0.22 V for 0.7 nm (Zheng et al., IEEE Transactions on Electron Devices, 2022).", "limits": "There is no silicon channel, gate metal or fixed charge, and the layer was put at the interface by hand. The potentials have no explicit long-range electrostatics. PET-MAD's energies favour large dipoles more than r²SCAN's do, so it probably exaggerates differences between layers. The slab's free faces can set its gap. The melt's height is fixed by an assumed volume for each oxide, which the added thickness mostly repeats.", "note": "This is one small glass. Its step scatters from glass to glass by 0.6 to 1.2 V, depending on the layer, so only the mean of many is a prediction. A state's shares are as the DFT code divides it among the atoms, and another division would give other shares.", "zero_of_the_shifts": "The blank only adds HfO₂ to HfO₂, which should shift nothing, yet its vacuum step lies 0.26 ± 0.05 V from that of the stack with no layer, for an unknown cause. So the zero of these shifts is unsure by about that much, and those from the blank were mostly more negative than the measured ones.", "threshold_shift_of_all_cells_V": {"mean": -0.289, "standard_error": 0.069, "cells": 127, "mean_from_the_stack_with_no_layer": -0.021}, "r2SCAN": {"vacuum_step_hafnia_less_silica_eV": -3.035, "slab_gap_eV": 2.69, "highest_filled_state_shares": {"O": 0.96, "Si": 0.04, "Hf": 0.0, "Y": 0.0, "B": 0.0}, "lowest_empty_state_shares": {"O": 0.4, "Si": 0.0, "Hf": 0.6, "Y": 0.0, "B": 0.0}, "threshold_shift_V": 2.067, "largest_force_left_eV_per_angstrom": 0.113, "dopants": {"B": {"effective_coordination_number": 2.94, "oxygen_bond_angstrom": 1.373, "share_of_its_oxygens_on_Si": 0.17, "share_of_its_oxygens_on_Hf": 0.33}, "Y": {"effective_coordination_number": 5.41, "oxygen_bond_angstrom": 2.284, "share_of_its_oxygens_on_Si": 0.44, "share_of_its_oxygens_on_Hf": 0.56}}, "Si_O_Si_bridges": 43, "oxygens_on_one_Si": 11, "O_O_bonds": 0}, "structure_from_the_learned_potentials": {"cell_angstrom": [10.5, 10.5, 29.0], "elements": "O O O Si O O Si O O Si Si Si O O Si Si O Si O Si O Si Si Si O O Si O Si O O O Si Si O O Si O O Si O O Si O O O O O O O O O O Si O Si Si O O Si O O O O O O O O Si O O O O Hf Hf O O O O O O O O Hf Hf O O Hf O O O Hf O O O O Hf Hf O O O O Hf O Hf O O O Hf O Hf Hf O O O O O Hf Hf Hf O O O Hf Hf O O Hf O Hf O O O Hf O Hf O O O O Hf O Hf O O O Y O O Y O O Y B Y O O O O B O Y Y O", "tags": "01101111001111000100001000001101110101111011110100001100111001111000101021211221222121121211111111222211122221221211122112212211122222112112221111111111111111111111", "positions_angstrom": [[9.99, 1.163, 5.249], [4.825, 0.904, 14.583], [2.747, 0.469, 18.02], [6.334, 0.602, 7.039], [10.184, 8.491, 9.204], [9.15, 4.446, 14.301], [8.715, 2.953, 13.958], [2.619, 0.247, 11.928], [8.33, 4.993, 7.742], [7.31, 4.896, 9.006], [0.297, 2.338, 9.235], [4.285, 8.83, 9.623], [7.602, 9.031, 10.363], [1.228, 1.044, 9.788], [10.016, 8.405, 7.63], [2.273, 7.023, 6.859], [2.165, 5.665, 5.961], [8.203, 2.423, 10.83], [5.89, 4.426, 8.325], [10.462, 2.546, 6.038], [2.137, 4.033, 8.03], [7.879, 7.685, 5.816], [3.038, 5.118, 12.075], [8.198, 4.75, 6.125], [9.816, 9.944, 7.129], [5.176, 10.099, 6.487], [4.969, 8.501, 6.709], [7.59, 0.715, 6.02], [5.742, 2.252, 15.047], [7.343, 6.351, 9.748], [8.616, 7.689, 7.253], [2.688, 3.772, 12.873], [0.123, 7.664, 10.507], [7.701, 7.49, 10.859], [2.608, 6.528, 8.384], [7.627, 3.791, 10.164], [9.007, 10.452, 5.804], [2.003, 6.272, 12.734], [2.944, 4.931, 10.498], [6.755, 10.352, 9.988], [1.894, 2.486, 15.651], [3.49, 7.952, 6.264], [4.952, 7.246, 12.08], [9.254, 7.362, 11.377], [9.394, 1.887, 9.923], [3.03, 6.245, 14.895], [8.546, 9.016, 5.052], [8.693, 2.662, 12.36], [6.987, 0.029, 8.404], [0.841, 7.789, 6.908], [8.214, 6.169, 5.282], [1.482, 3.083, 5.677], [5.188, 10.038, 10.254], [0.629, 1.417, 15.434], [6.249, 7.796, 5.971], [5.566, 3.624, 6.926], [1.823, 5.133, 9.306], [6.569, 7.352, 12.024], [2.818, 9.508, 9.457], [2.477, 4.132, 6.446], [10.492, 2.224, 7.621], [7.191, 2.523, 14.435], [4.534, 5.71, 12.423], [4.232, 7.634, 10.694], [7.111, 1.196, 10.825], [5.664, 2.043, 7.239], [4.088, 3.887, 6.298], [4.992, 8.235, 8.298], [1.874, 10.272, 10.54], [6.736, 4.058, 5.878], [0.799, 6.288, 10.094], [9.41, 3.754, 5.695], [3.569, 0.36, 21.934], [6.507, 9.221, 18.576], [2.157, 5.617, 22.419], [0.934, 7.385, 14.481], [2.405, 9.197, 20.184], [8.778, 2.118, 23.899], [8.78, 9.114, 23.9], [2.416, 5.564, 20.248], [1.042, 0.368, 22.134], [6.293, 3.869, 22.134], [0.72, 9.118, 23.946], [6.635, 5.385, 18.387], [10.073, 0.367, 23.526], [9.762, 1.969, 14.775], [6.912, 7.016, 14.922], [2.158, 9.117, 22.419], [4.947, 2.163, 20.129], [8.778, 5.619, 23.901], [10.292, 1.827, 19.725], [8.992, 0.324, 19.9], [7.732, 2.095, 20.332], [10.281, 7.212, 17.914], [1.317, 0.434, 14.33], [7.412, 7.419, 18.45], [3.622, 7.344, 19.862], [6.41, 2.126, 18.649], [8.821, 7.362, 21.942], [3.528, 9.115, 23.892], [8.821, 0.363, 21.943], [0.719, 2.118, 23.947], [9.038, 7.372, 19.698], [5.548, 6.013, 16.63], [1.08, 5.652, 18.418], [6.294, 0.37, 22.134], [3.568, 3.864, 21.936], [1.04, 3.867, 22.131], [4.821, 7.367, 23.521], [5.29, 3.812, 18.277], [7.409, 9.118, 22.427], [2.156, 2.118, 22.419], [4.935, 8.882, 19.78], [5.967, 2.118, 23.947], [4.943, 5.836, 19.641], [7.74, 0.365, 18.335], [7.806, 3.669, 18.364], [4.821, 0.366, 23.519], [10.073, 3.867, 23.525], [1.276, 2.193, 18.384], [2.408, 2.068, 20.159], [1.043, 7.366, 22.133], [6.294, 7.369, 22.136], [3.898, 3.948, 19.791], [4.821, 3.867, 23.52], [5.968, 5.617, 23.948], [7.706, 5.524, 20.209], [4.355, 0.143, 16.513], [5.854, 1.811, 16.609], [7.408, 2.118, 22.426], [3.526, 2.115, 23.89], [3.528, 5.618, 23.891], [0.721, 5.616, 23.946], [10.073, 7.366, 23.525], [0.678, 3.807, 9.8], [9.147, 3.819, 19.833], [3.57, 7.363, 21.934], [5.208, 0.399, 18.458], [7.706, 9.127, 20.336], [8.818, 3.866, 21.943], [7.408, 5.618, 22.428], [5.968, 9.12, 23.947], [3.751, 0.378, 19.862], [10.148, 9.222, 19.507], [3.184, 9.307, 15.614], [1.013, 8.928, 11.266], [4.771, 7.656, 15.263], [10.178, 5.682, 19.969], [4.625, 3.375, 14.785], [9.762, 6.041, 15.499], [0.393, 0.83, 16.968], [2.506, 7.269, 18.19], [2.129, 9.096, 13.447], [6.814, 6.203, 15.961], [3.017, 1.847, 13.502], [5.636, 9.134, 16.707], [0.077, 3.812, 18.358], [4.283, 8.239, 13.204], [2.628, 3.854, 18.183], [1.958, 6.546, 14.089], [7.853, 5.604, 16.634], [3.092, 4.365, 15.998], [1.248, 9.082, 18.026], [1.051, 5.274, 16.435]]}, "structure_after_r2SCAN": {"cell_angstrom": [10.5, 10.5, 29.0], "elements": "O O O Si O O Si O O Si Si Si O O Si Si O Si O Si O Si Si Si O O Si O Si O O O Si Si O O Si O O Si O O Si O O O O O O O O O O Si O Si Si O O Si O O O O O O O O Si O O O O Hf Hf O O O O O O O O Hf Hf O O Hf O O O Hf O O O O Hf Hf O O O O Hf O Hf O O O Hf O Hf Hf O O O O O Hf Hf Hf O O O Hf Hf O O Hf O Hf O O O Hf O Hf O O O O Hf O Hf O O O Y O O Y O O Y B Y O O O O B O Y Y O", "tags": "01101111001111000100001000001101110101111011110100001100111001111000101021211221222121121211111111222211122221221211122112212211122222112112221111111111111111111111", "positions_angstrom": [[9.99, 1.163, 5.249], [4.678, 0.63, 14.386], [2.694, 0.124, 17.775], [6.334, 0.602, 7.039], [10.149, 8.483, 9.208], [9.062, 4.197, 14.207], [8.638, 2.713, 13.852], [2.632, 0.144, 11.82], [8.33, 4.993, 7.742], [7.31, 4.896, 9.006], [0.256, 2.286, 9.222], [4.25, 8.788, 9.597], [7.574, 9.027, 10.396], [1.169, 0.971, 9.765], [10.016, 8.405, 7.63], [2.273, 7.023, 6.859], [2.165, 5.665, 5.961], [8.159, 2.368, 10.751], [5.89, 4.426, 8.325], [10.462, 2.546, 6.038], [2.137, 4.033, 8.03], [7.879, 7.685, 5.816], [2.927, 5.124, 12.153], [8.198, 4.75, 6.125], [9.816, 9.944, 7.129], [5.176, 10.099, 6.487], [4.969, 8.501, 6.709], [7.59, 0.715, 6.02], [5.656, 1.943, 14.858], [7.332, 6.356, 9.721], [8.616, 7.689, 7.253], [2.542, 3.842, 13.078], [0.083, 7.604, 10.47], [7.683, 7.475, 10.84], [2.608, 6.528, 8.384], [7.64, 3.79, 10.16], [9.007, 10.452, 5.804], [1.912, 6.351, 12.747], [2.855, 4.901, 10.579], [6.71, 10.326, 9.972], [1.718, 2.191, 15.706], [3.49, 7.952, 6.264], [4.928, 7.184, 12.01], [9.231, 7.328, 11.37], [9.324, 1.817, 9.825], [2.898, 6.145, 14.882], [8.546, 9.016, 5.052], [8.716, 2.492, 12.26], [6.987, 0.029, 8.404], [0.841, 7.789, 6.908], [8.214, 6.169, 5.282], [1.482, 3.083, 5.677], [5.15, 9.981, 10.251], [0.524, 1.111, 15.272], [6.249, 7.796, 5.971], [5.566, 3.624, 6.926], [1.8, 5.094, 9.303], [6.539, 7.275, 11.987], [2.786, 9.447, 9.38], [2.477, 4.132, 6.446], [10.492, 2.224, 7.621], [7.096, 2.253, 14.244], [4.454, 5.685, 12.473], [4.183, 7.564, 10.645], [7.015, 1.197, 10.781], [5.664, 2.043, 7.239], [4.088, 3.887, 6.298], [4.992, 8.235, 8.298], [1.835, 10.192, 10.459], [6.736, 4.058, 5.878], [0.721, 6.222, 10.029], [9.41, 3.754, 5.695], [3.547, -0.035, 21.672], [6.474, 8.837, 18.309], [2.135, 5.222, 22.156], [0.8, 7.326, 14.56], [2.39, 8.806, 19.956], [8.755, 1.724, 23.636], [8.757, 8.719, 23.637], [2.354, 5.181, 20.005], [1.02, -0.027, 21.871], [6.271, 3.474, 21.872], [0.698, 8.723, 23.683], [6.57, 4.984, 18.186], [10.051, -0.028, 23.264], [9.651, 1.687, 14.662], [6.92, 6.673, 14.79], [2.136, 8.722, 22.157], [4.899, 1.768, 19.905], [8.756, 5.224, 23.639], [10.259, 1.448, 19.416], [8.993, -0.07, 19.618], [7.711, 1.688, 20.09], [10.178, 6.827, 17.614], [1.308, 0.293, 14.108], [7.372, 7.037, 18.185], [3.54, 6.97, 19.598], [6.37, 1.731, 18.441], [8.799, 6.967, 21.679], [3.506, 8.72, 23.63], [8.799, -0.032, 21.68], [0.697, 1.723, 23.684], [9.005, 7.018, 19.413], [5.461, 5.648, 16.414], [1.011, 5.277, 18.15], [6.272, -0.025, 21.871], [3.546, 3.469, 21.673], [1.018, 3.472, 21.868], [4.799, 6.972, 23.258], [5.257, 3.413, 18.075], [7.387, 8.723, 22.164], [2.134, 1.723, 22.156], [4.899, 8.452, 19.476], [5.945, 1.722, 23.685], [4.869, 5.456, 19.392], [7.697, -0.019, 18.089], [7.765, 3.266, 18.143], [4.798, -0.029, 23.257], [10.051, 3.472, 23.262], [1.267, 1.843, 18.053], [2.368, 1.723, 19.875], [1.02, 6.972, 21.87], [6.272, 6.974, 21.873], [3.836, 3.565, 19.53], [4.799, 3.472, 23.257], [5.946, 5.222, 23.685], [7.653, 5.136, 19.969], [4.297, -0.179, 16.309], [5.801, 1.456, 16.398], [7.386, 1.723, 22.163], [3.504, 1.72, 23.627], [3.506, 5.224, 23.628], [0.699, 5.221, 23.683], [10.051, 6.971, 23.262], [0.688, 3.719, 9.821], [9.122, 3.414, 19.568], [3.548, 6.968, 21.672], [5.16, 0.013, 18.239], [7.691, 8.74, 20.071], [8.796, 3.471, 21.68], [7.386, 5.223, 22.165], [5.945, 8.724, 23.684], [3.679, -0.006, 19.605], [10.132, 8.841, 19.161], [3.05, 8.982, 15.546], [1.016, 8.839, 11.215], [4.765, 7.341, 15.092], [10.117, 5.316, 19.696], [4.541, 3.074, 14.612], [9.595, 5.845, 15.355], [0.3, 0.367, 16.729], [2.432, 6.88, 17.924], [2.148, 8.927, 13.296], [6.739, 5.809, 15.779], [2.943, 1.747, 13.311], [5.622, 8.838, 16.436], [0.04, 3.439, 18.098], [4.293, 8.19, 13.135], [2.589, 3.554, 17.904], [1.809, 6.507, 14.142], [7.742, 5.155, 16.447], [2.927, 4.134, 15.69], [1.203, 8.678, 17.528], [0.917, 4.964, 16.169]]}, "run_times": ["melt and quench of 2 cells with the learned potential PET-MAD, 64 runs (164 atoms): 1,966 to 5,581 s each on 4 vCPUs (AMD EPYC, Intel Xeon).", "r²SCAN relaxation, 127 runs (164 atoms): 121 to 955 s each on 16 vCPUs (AMD EPYC, Intel Xeon).", "HSE06 single point, 4 runs (164 atoms): 541 to 671 s each on 16 vCPUs (AMD EPYC)."]}